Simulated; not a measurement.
{"what": "The passage of one Ti atom through monolayer 1H-WS₂ with two S vacancies, one in each face and as close as they can be.", "series": ["Metals through monolayer 1H-WS₂ with two S vacancies, one in each face and as close as they can be (the metal changes)", "Ti through openings in monolayer 1H-WS₂ (the opening changes)", "Ti through sheets with two chalcogen vacancies, one in each face and as close as they can be (the sheet changes)"], "method": "Plane-wave PAW DFT in our DFT code, with a smooth cutoff about 360 eV, Gaussian smearing of 0.01 eV, a dipole correction and a search for lower electronic states at each minimum and top. Structures, and every value that names no other method, are from r²SCAN+rVV10 on Γ alone, at its own lattice constant. The values of HSE06+rVV10, rev-vdW-DF2, RPBE are single points at those structures, and not their own minima or saddles. HSE06's rVV10 has our DFT code's own fitted damping. RPBE has no dispersion. Each value under energies includes the change that r²SCAN+rVV10 gave on a Γ-centred 3×3 k-mesh. The periodic cell is neutral, with one guest, and the sheet free-standing, with no substrate, metal film or field. Energies are static, with no zero-point or thermal terms, and with collinear spin and no spin–orbit coupling.", "search": "The learned potential PET-MAD-S 1.6 proposed the structures: it dropped the atom on up to ten spots of each face (or of one, where they're alike) and put it at 16 random places in the sheet, all within 2.4 Å of the defect's middle, and relaxed 9 ways through, of which 3 had their minima relaxed in DFT. The minima and tops given here were then relaxed in r²SCAN+rVV10, with every atom free and the cell fixed, the tops by a climbing elastic band. The atom was also dropped into the widest channel in r²SCAN+rVV10 itself. The path is the lowest over all those hops, which may be joined through copies by symmetry. Hops that looked far lower than the highest weren't climbed. No path was tried on which the atom stays behind in place of one of the sheet's, so a lower route may exist.", "lab_check": "The barriers are unchecked, as we found no measured one for a metal's passage through a known opening. Against related measurements, mostly on supported sheets or bulk crystals, r²SCAN+rVV10 missed two of our marks. Taking a top under the free atom's energy plus 0.3 eV as passable, it gave 4 of 5 reported outcomes (3 of them inferred with DFT's help), but not the only one that was blocked, Au at bilayer silica. For K on graphene it gave a binding 46% (0.46 eV) stronger, and a height just over 7% lower, than those on graphite, against marks of 25% and 7%. It met our marks on 6 bond lengths in graphene's holes (1.2% off on average; 4 are EXAFS fits of N-doped carbon powders) and on adatoms' sites and magnetism (5 of 6 right, but not Co's site).", "known_errors": "The search can miss a lower path or minimum. A second one, with other random starts and twice the effort, moved 5 of 58 random cases' barriers by over 0.1 eV: one down by 0.4 eV (53%), and four up by 8 to 14%. Another learned potential led DFT to a barrier over 0.1 eV lower in 2 of 27 (by 4 to 5%), and to such a deeper minimum in 1 of 28 (by 7% of its binding). Cells about twice as large moved 10 barriers by 0.05 eV on average (1.5% of their mean, but 45% of the smallest), and their binding energies by up to 7%, though the cases that depend most on the k-mesh weren't among them. In 4 cases VASP, on the same structures, differed by up to 0.02 eV in the barrier (at most 8%) and up to 0.13 eV in the binding energy (29% of that one).", "definitions": "A minimum counts if the guest has pulled none of the sheet's atoms from its place and lies within 3.2 Å of the defect's axis, or else only where no other was found. A landing is the lowest such one that an atom dropped from that side relaxed into, which can lie within the sheet, or at which the proposed paths stopped at over 2.1 Å from the middle on that side, if the way from there has the same top. A barrier is the path's top over that landing, so it leaves out the energy to get away again afterwards. The binding energy is the free atom's and the empty sheet's, less that of the deepest minimum that counts, which needn't lie on the path. A height is over the sheet's middle plane, as that lies about the atom. The solid metal is hcp Ti.", "empty_sheet": {"cell": "W27S52", "unstrained_lattice_constant_A": 3.17, "faces_are_alike": true, "widest_straight_channel_radius_to_the_nuclei_A": 1.73, "cell_moment_muB": {"r²SCAN+rVV10": 0.0, "HSE06+rVV10": 0.0, "rev-vdW-DF2": 0.0, "RPBE": 0.0}, "highest_filled_and_lowest_empty_level_from_the_upper_vacuum_eV": {"r²SCAN+rVV10": [-5.91, -4.51], "HSE06+rVV10": [-6.19, -4.34]}, "about": "This is the lowest form that was found from starts near the plain cut. One whose atoms have hopped to other sites could be lower.", "largest_move_as_the_opening_relaxed_A": 0.19}, "free_atom_moment_muB": {"r²SCAN+rVV10": 4.0, "HSE06+rVV10": 2.0, "rev-vdW-DF2": 3.47, "RPBE": 3.67}, "energies": {"barrier_from_above_eV": {"r²SCAN+rVV10": 4.37, "HSE06+rVV10": 4.26, "rev-vdW-DF2": 4.35, "RPBE": 4.64}, "binding_energy_eV": {"r²SCAN+rVV10": 4.42, "HSE06+rVV10": 4.38, "rev-vdW-DF2": 4.81, "RPBE": 4.03}, "top_over_the_free_atom_eV": {"r²SCAN+rVV10": -0.04, "HSE06+rVV10": -0.12, "rev-vdW-DF2": -0.46, "RPBE": 0.62}, "deepest_minimum_over_the_solid_metal_eV": {"r²SCAN+rVV10": 0.46}, "top_over_the_solid_metal_eV": {"r²SCAN+rVV10": 4.83}, "deepest_minimum_over_an_adatom_on_the_perfect_sheet_eV": {"r²SCAN+rVV10": -2.54, "HSE06+rVV10": -2.73, "rev-vdW-DF2": -2.64, "RPBE": -2.48}, "top_over_an_adatom_on_the_perfect_sheet_eV": {"r²SCAN+rVV10": 1.83, "HSE06+rVV10": 1.53, "rev-vdW-DF2": 1.71, "RPBE": 2.16}}, "agreement": {"barrier_from_above": "The 4 functionals span 0.38 eV (9% of r²SCAN+rVV10's value), and agree on the sign.", "binding_energy": "The 4 functionals span 0.78 eV (18% of r²SCAN+rVV10's value), and agree on the sign.", "top_over_the_free_atom": "The 4 functionals span 1.08 eV, and differ in sign."}, "rates": {"about": "log₁₀ of the passages a second of an atom at the upper landing, by Arrhenius's law with an assumed, and not calculated, attempt frequency of 10¹³ per second. It leaves out getting away on the far side, and the atom's leaving by easier ways.", "at_100_C": {"r²SCAN+rVV10": -46.0, "HSE06+rVV10": -44.5, "rev-vdW-DF2": -45.8, "RPBE": -49.7, "spread_in_decades": 5.1}, "at_400_C": {"r²SCAN+rVV10": -19.7, "HSE06+rVV10": -18.9, "rev-vdW-DF2": -19.6, "RPBE": -21.7, "spread_in_decades": 2.8}}, "landing_from_above": {"height_A": 1.9, "nearest_neighbours_A": {"W": [2.58, 2.58, 2.58]}, "guest_hirshfeld_moment_muB": 0.0, "guest_bader_charge_e": 1.15, "largest_move_of_a_sheet_atom_A": 0.1, "cell_moment_muB": {"r²SCAN+rVV10": 0.0, "HSE06+rVV10": 0.0, "rev-vdW-DF2": 0.0, "RPBE": 0.0}, "highest_filled_and_lowest_empty_level_from_the_upper_vacuum_eV": {"r²SCAN+rVV10": [-5.32, -4.05], "HSE06+rVV10": [-5.66, -3.8]}}, "top_of_the_path": {"height_A": 0.0, "nearest_neighbours_A": {"W": [2.33, 2.51, 2.79, 2.8], "S": [2.62, 2.62]}, "guest_hirshfeld_moment_muB": 0.0, "guest_bader_charge_e": 1.14, "sheet_bonds_opened": ["W–W from 2.84 to 4.51 Å", "W–W from 2.84 to 4.85 Å"], "sheet_bonds_made": ["S–W from 4.14 to 2.55 Å", "S–W from 4.14 to 2.54 Å"], "largest_move_of_a_sheet_atom_A": 1.65, "cell_moment_muB": {"r²SCAN+rVV10": 0.0, "HSE06+rVV10": 0.0, "rev-vdW-DF2": 0.0, "RPBE": 0.0}, "highest_filled_and_lowest_empty_level_from_the_upper_vacuum_eV": {"r²SCAN+rVV10": [-5.26, -4.41], "HSE06+rVV10": [-5.52, -4.29]}, "energy_of_bending_the_sheet_alone_eV": 5.84}, "path": {"about": "From above to below, in r²SCAN+rVV10, without the finer mesh. Energies count from the landing from above, and the images' include the smearing's entropy.", "steps": [{"minimum_eV": 0.0, "height_A": 1.9, "nearest_neighbours_A": {"W": [2.58, 2.58, 2.58]}}, {"hop": "climbed", "top_eV": 4.29, "images_height_A": [1.9, 1.69, 1.39, 0.79, 0.0, -0.72, -1.4, -1.7, -1.9], "images_eV": [0.0, 1.01, 2.71, 4.0, 4.29, 4.02, 2.68, 0.98, 0.0], "images_cell_moment_muB": [0, 0, 0, 0, 0, 0, 0, 0, 0]}, {"minimum_eV": 0.0, "height_A": -1.9, "nearest_neighbours_A": {"W": [2.58, 2.58, 2.58]}}], "crosses_this_far_from_the_axis_A": 1.1, "higher_paths_tops_eV": [4.5, 4.53]}, "structures": {"about": "Cartesian positions in Å, from r²SCAN+rVV10, of the guest and of 24 of the sheet's atoms about its way.", "cell": [[14.265, 8.236, 0.0], [-14.265, 8.236, 0.0], [0.0, 0.0, 17.0]], "empty": ["W 3.12 -1.80 0.00", "W 1.42 0.82 0.00", "S 3.05 0.02 1.56", "S 3.05 0.02 -1.56", "W -1.42 0.82 0.00", "W -3.15 3.62 0.00", "S -1.54 2.64 1.56", "S -1.54 2.64 -1.56", "W 0.00 3.60 0.00", "S 1.54 2.64 1.56", "S 1.54 2.64 -1.56", "W -1.56 -4.54 0.00", "W -3.12 -1.80 0.00", "S -1.51 -2.65 1.56", "S -1.51 -2.65 -1.56", "W 1.56 -4.54 0.00", "W 0.00 -1.64 0.00", "S 1.51 -2.65 1.56", "S 1.51 -2.65 -1.56", "S -4.73 -2.73 1.56", "S -4.73 -2.73 -1.56", "W -4.71 0.92 0.00", "S -3.05 0.02 1.56", "S -3.05 0.02 -1.56"], "landing_from_above": ["Ti -0.01 0.00 1.87", "W 3.14 -1.81 -0.02", "W 1.48 0.86 -0.05", "S 3.05 0.00 1.55", "S 3.12 -0.02 -1.59", "W -1.49 0.86 -0.06", "W -3.15 3.63 0.00", "S -1.53 2.64 1.55", "S -1.54 2.72 -1.59", "W 0.00 3.63 -0.02", "S 1.53 2.64 1.55", "S 1.54 2.71 -1.59", "W -1.57 -4.54 0.00", "W -3.14 -1.82 -0.02", "S -1.52 -2.65 1.55", "S -1.58 -2.69 -1.59", "W 1.57 -4.54 0.00", "W 0.00 -1.71 -0.05", "S 1.52 -2.65 1.55", "S 1.58 -2.69 -1.59", "S -4.73 -2.73 1.56", "S -4.75 -2.75 -1.56", "W -4.72 0.91 0.00", "S -3.05 0.00 1.55", "S -3.12 -0.02 -1.59"], "top_of_the_path": ["Ti -1.12 -0.14 0.00", "W 3.28 -1.90 0.00", "W 1.57 0.64 0.00", "S 3.16 -0.08 1.58", "S 3.16 -0.08 -1.58", "W -2.81 1.71 0.00", "W -3.11 4.15 0.00", "S -1.64 2.97 1.62", "S -1.63 2.97 -1.62", "W 0.01 3.63 0.00", "S 1.51 2.53 1.53", "S 1.51 2.53 -1.53", "W -1.51 -4.48 0.00", "W -3.27 -1.93 0.00", "S -1.43 -2.58 1.53", "S -1.43 -2.58 -1.53", "W 1.70 -4.61 0.00", "W 0.37 -1.94 0.00", "S 1.78 -2.82 1.64", "S 1.78 -2.82 -1.64", "S -4.80 -2.80 1.60", "S -4.80 -2.80 -1.60", "W -5.05 0.65 0.00", "S -3.21 -0.08 1.58", "S -3.21 -0.08 -1.58"]}, "run_times": ["relaxation with r²SCAN+rVV10 in our DFT code (3 atoms): 5 s on 8 vCPUs (AMD EPYC).", "starting structures, relaxed by the learned potential PET-MAD-S 1.6 (79 atoms): 45 s on 4 vCPUs (AMD EPYC).", "r²SCAN+rVV10 relaxations in our DFT code, with searches for lower electronic states, 21 runs (79 to 80 atoms): 65 to 665 s each on 16 vCPUs (AMD EPYC, Intel Xeon).", "a search for resting places and paths, by the learned potential PET-MAD-S 1.6 (80 atoms): 1,145 s on 8 vCPUs (Intel Xeon).", "r²SCAN+rVV10 climbing elastic band in our DFT code, with a search for lower electronic states at its top, 3 runs (80 atoms): 472 to 887 s each on 16 vCPUs (AMD EPYC, Intel Xeon).", "single points in our DFT code, with searches for lower electronic states, by r²SCAN+rVV10, rev-vdW-DF2, RPBE, 4 runs (1 to 80 atoms): 418 to 566 s each on 16 vCPUs (AMD EPYC, Intel Xeon).", "HSE06+rVV10 single point in our DFT code, started from r²SCAN+rVV10's, with searches for lower electronic states, 3 runs (79 to 80 atoms): 35 to 50 s each on one H200.", "single points in our DFT code, with searches for lower electronic states, by r²SCAN+rVV10 (79 atoms): 226 s on 16 vCPUs (AMD EPYC).", "HSE06+rVV10 single point in our DFT code, started from r²SCAN+rVV10's, with searches for lower electronic states (1 atoms): 19 s on one H100.", "r²SCAN+rVV10 single points of the free atom in our DFT code, from 2 starts of its spin, with searches for lower electronic states (1 atoms): 223 s on 8 vCPUs (Intel Xeon).", "rev-vdW-DF2 single points of the free atom in our DFT code, from 2 starts of its spin, with searches for lower electronic states (1 atoms): 129 s on 8 vCPUs (Intel Xeon).", "RPBE single points of the free atom in our DFT code, from 2 starts of its spin, with searches for lower electronic states (1 atoms): 143 s on 8 vCPUs (Intel Xeon).", "HSE06+rVV10 single points of the free atom in our DFT code, from 2 starts of its spin, with searches for lower electronic states (1 atoms): 151 s on 8 vCPUs (AMD EPYC).", "r²SCAN+rVV10 relaxation of the solid metal in our DFT code (2 atoms): 10 s on 8 vCPUs (AMD EPYC)."]}